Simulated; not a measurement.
{"formula": "PtS2", "space_group": "P6_3mc", "property": "orbital make-up of the electronic states", "method": {"name": "r²SCAN+rVV10, with Löwdin's projections of the states", "program": "our DFT code", "known_error": "In our tests on 61 crystals, our DFT code and VASP agreed within 0.05 eV on a centre and 1 point on a share nine times in ten, but another choice of orbitals often changes a share by 10 to 60% of itself, and typically moves a centre by 0.1 eV, or by 0.3 for an early metal's d and 0.7 for a metal's p."}, "notes": ["Our DFT code projects the states on free atoms' orbitals, made orthogonal by Löwdin's method, and our own script averages over energy, so counts and shares are approximate.", "A shell's centre is the mean energy of the middle 80% of its filled states, over all its element's atoms, and its marks are the means around their 10% and 90% points. Its count includes its share of the bonds, so a formally empty shell has one too.", "Energies are from the valence-band top, and states are counted down to −12 eV, or −17 for S 3p. A shell may have gaps between its marks, so its centre is a mean and needn't be a level. Weight in a distant band can pull a mark far out, and the centre too.", "The shares of the highest filled and the lowest empty state are means over any states that are degenerate with them. Those within 0.3 eV can differ, since a flatter band nearby can outweigh that state.", "The rest of the states lies in shells that aren't named, such as most elements' outer s, or in no orbital, as between the atoms. Most metals' empty p shells aren't projected on, so their neighbours' counts and shares take in part of that weight.", "These states are calculated without spin–orbit coupling, which would split Pt 5d."], "caution": "The crystal's structure or ground state is in some doubt; see the notes after the results.", "structure": {"cell": {"a": 3.538, "c": 10.69}, "sites": [["Pt", "2b", "1/3", "2/3", 0], ["S", "2a", 0, 0, 0.1159], ["S", "2b", "1/3", "2/3", 0.3845]], "relaxed_in": "r²SCAN+rVV10", "starting_structure": "a calculated one from the Open Quantum Materials Database"}, "values": {"filled_shells": {"Pt 5d": {"electrons_per_atom": 8.2, "centre_eV": -4.09, "lower_mark_eV": -6.3, "upper_mark_eV": -1.6}, "S 3p": {"electrons_per_atom": 4.4, "centre_eV": -3.47, "lower_mark_eV": -6.4, "upper_mark_eV": -0.8}}, "shares_within_0.3_eV_of_the_valence_band_top_percent": {"S 3p": 81, "Pt 5d": 16, "the rest": 3}, "shares_within_0.3_eV_of_the_conduction_band_bottom_percent": {"S 3p": 53, "Pt 5d": 37, "the rest": 10}, "shares_of_the_highest_filled_state_percent": {"S 3p": 98, "Pt 5d": 1, "the rest": 1}, "shares_of_the_lowest_empty_state_percent": {"S 3p": 45, "Pt 5d": 41, "the rest": 13}}, "ground_state": {"method": "r²SCAN+rVV10", "program": "our DFT code", "energy_above_hull_meV_per_atom": 0, "magnetic_order": "none"}, "notes_on_the_results": {"notes": ["The remaining notes are on the crystal's structure and ground state.", "At its size, the gap in r²SCAN+rVV10 is typically 20 to 40% too narrow, by our tests, and can be under half the real one."]}, "run_times": {"this_property": ["Our DFT code, r²SCAN+rVV10 single point with density of states (6 atoms, 192 k-points, 1,944-point k-mesh for the density of states): 6 s on 16 vCPUs (AMD EPYC)."]}}